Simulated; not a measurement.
{"what": "Modifying a surface, as before an etch: OH replaced by Cl, on hydroxylated α-Al₂O₃(0001), with 15.3 bridging OH per nm²", "coverage": "1 exchange in the cell, which is 0.7 per nm², or 1/7 for each (1×1) cell of the unreconstructed face", "series": "The coverage changes, through 1, 7, 14 and 21 in the cell.", "method": "Plane-wave PAW DFT in our DFT code, with a smooth cutoff centred on 570 eV, a Γ-centred 2×2 mesh, a dipole correction, and Gaussian smearing of 0.02 eV, extrapolated to zero. Slabs and gases were relaxed in r²SCAN+rVV10. RPBE, rev-vdW-DF2 and HSE06 are single points on the r²SCAN+rVV10 structures and lattice, and of those only rev-vdW-DF2 has dispersion. The cell keeps the untreated lattice, so a modified layer can be strained. Energies have no zero-point, thermal or spin–orbit terms, and none is a barrier. Each slab's energy had a search for lower electronic states, spin-polarised ones included (a lighter one in HSE06). Each gas is the lowest of a few shapes, in each functional's own lowest spin, which needn't be the measured ground state.", "starting_surface": "Al₄₉H₂₁O₈₄, over 137.0 Å². The slab was cut from the bulk crystal, with 4 Al–O₃–Al layers, of which the lowest is held. Each outer Al was replaced by three H. Its back is bare and relaxed.", "search": "Basin hopping with short anneals, on the learned potentials PET-MAD-XS and PET-MAD-S (1.6), which have no spin, tried 4,580 structures, with the added atoms on the surface, in its bonds and beneath it. The lowest structures with other added elements were also tried here, first on a learned potential. The surface's own atoms could move, but none was added or lost beyond the exchange, which fixes only the net composition. A structure didn't count if a molecule had come off (but for a hydride that hydrogen bonds hold), if two like added atoms had bonded, if one lay among the held atoms, or if it stood over 6 Å above the starting top. DFT calculated 16 of them and relaxed 16, with PET-MAD-S choosing the optimiser's steps. The lowest in this cell needn't be the real surface's form, nor one that it can reach.", "known_errors": "This surface's values haven't been checked against measurements. On elemental metals, r²SCAN+rVV10 overbound 14 measured adatoms by a mean 12% of their bonds (0.41 eV), and RPBE erred by 5%. Against nine measured enthalpies of reactions among main-group gases, the bare electronic energies were off by a mean 2% (0.16 eV) in r²SCAN+rVV10, 8% in RPBE, 5% in rev-vdW-DF2 and 2% in HSE06. Against four of tungsten's fluorides, which also lack spin–orbit coupling, r²SCAN+rVV10 overbound by a mean 7% (0.9 eV). Removal energies haven't been checked against measurements, and aren't etch rates. They can jump by several eV between coverages, with how well the hole heals. Of about 1,600 whose remaining atoms another calculation also reached, a fifth were over 10% lower with the rest in its lowest known form. RPBE's removal energies can be far below the others'. In one test each on Si, TiN and HfO₂, relaxing the slabs in RPBE at its own volume raised them by 1, 5 and 19% (up to 0.65 eV), which closed under a fifth of that difference. A second search, twice as hard and from another seed, ended over 0.05 eV a cell above or below the first in 3 of 78 plain overlayers, and in 33 of 76 rebuilt layers. Those 33 differed by a median 3% of the mean reaction energy (0.04 eV), and four by over 10%. On the same structures and one k-point, VASP differed from our DFT code by a mean 0.7% in both 173 reaction energies (0.01 eV) and 100 removal energies (0.03 eV).", "lowest_structure_in_r²SCAN+rVV10": "The added atoms lie on the surface, and break none of its back bonds.", "reaction_energies_eV (negative is downhill)": [{"reaction": "OH(surface) + HCl(g) → Cl(surface) + H₂O(g)", "mean_from_the_starting_surface": {"r²SCAN+rVV10": 0.36, "RPBE": 0.35, "rev-vdW-DF2": 0.32, "HSE06": 0.32}, "methods_on_its_sign": "they agree"}, {"reaction": "OH(surface) + 1/2 Cl₂(g) → Cl(surface) + 1/2 O₂(g) + 1/2 H₂(g)", "mean_from_the_starting_surface": {"r²SCAN+rVV10": 1.88, "RPBE": 1.81, "rev-vdW-DF2": 1.88, "HSE06": 1.96}, "methods_on_its_sign": "they agree"}], "the_modified_layer": {"about": "All in r²SCAN+rVV10, as means over each group. For the surface's own atoms, two numbers are the values before and after the modification. Bonds are judged by distance. A back bond joins two of the starting surface's atoms, other than H and terminal groups, and counts as broken once it's 25% longer or another atom has gone into it. ICOHP (more negative for a stronger covalent bond, and not a bond energy) and the bond order ICOBI come from our DFT code's own, still provisional projection, and compare only between bonds of the same elements. Bader's charges are left out where their basins are in doubt. Löwdin's depend on the projection, and show only trends.", "added_atoms": [{"atoms": "1 Cl, bonded to 1 Al", "height_over_those_Å": 1.95, "Bader_charge_e": -0.83, "Löwdin_charge_e": -0.42, "Cl–Al": {"length_Å": 2.433, "ICOHP_eV": -4.13, "ICOBI": 0.46}}], "lowest_and_highest_added_atom_over_the_starting_top_Å": [0.23, 0.23], "mean_distance_to_the_nearest_like_added_atom_Å": {"Cl": 12.58}, "the_surface's_atoms": [{"atoms": "1 Al, bonded to 1 Cl of the added atoms", "rise_Å": 0.03, "Bader_charge_e": [2.6, 2.58], "change_of_Löwdin_charge_e": -0.08, "back_bonds_an_atom": {"before": 6.0, "kept": 5.0, "lost_in_the_exchange": 1.0}, "kept_back_bonds": {"to": "O", "length_Å": [1.889, 1.876], "ICOHP_eV": [-4.72, -4.82], "ICOBI": [0.384, 0.404]}}], "broken_back_bonds_in_the_cell": 0}, "levels_eV": {"about": "The edges are the highest filled and lowest empty levels on the mesh, from the vacuum over the top face. The whole slab's are often states of its untreated back. They are a thin slab's, which may be surface states, and aren't the bulk's ionisation energy or electron affinity.", "edges": {"r²SCAN+rVV10": {"before": {"whole_slab": [-5.57, -0.57]}, "after": {"whole_slab": [-6.13, -0.77]}}, "HSE06": {"before": {"whole_slab": [-6.32, -0.63]}, "after": {"whole_slab": [-6.88, -0.79]}}}, "rise_of_the_vacuum_level_over_the_held_atoms'_potential": {"r²SCAN+rVV10": 0.57, "RPBE": 0.56, "rev-vdW-DF2": 0.55, "HSE06": 0.58}}, "other_structures": {"others_that_r²SCAN+rVV10_relaxed_to_within_0.01_to_0.2_eV_a_cell": 8, "some_with_other_sites_or_bonds (which needn't be the next lowest)": [{"r²SCAN+rVV10_energy_above_this_one_eV_a_cell": 0.13, "added_atoms": "1 Cl bonded to 2 Al. Broken bonds of the surface's own: 0."}, {"r²SCAN+rVV10_energy_above_this_one_eV_a_cell": 0.49, "added_atoms": "1 Cl bonded to 1 Al. Broken bonds of the surface's own: 4. New ones: 2."}]}, "structure": {"about": "Relaxed in r²SCAN+rVV10, in Cartesian Å, and without its 70 deepest atoms.", "cell": [[12.576, 0.0, 0.0], [-6.288, 10.891, 0.0], [0.0, 0.0, 27.0]], "added": ["Cl 2.42 9.17 9.70"], "others": ["H 5.34 9.61 9.49", "H 0.81 4.38 9.48", "H 8.87 6.00 9.48", "H -4.60 10.67 9.47", "H 1.81 6.43 9.47", "H 5.31 2.87 9.47", "H 4.38 7.52 9.47", "H -2.54 7.92 9.45", "H -1.84 3.19 9.44", "H 2.83 1.72 9.44", "H 6.44 4.81 9.44", "H -0.03 9.10 9.41", "H 7.40 0.06 9.39", "H 9.89 0.24 8.77", "H 7.52 8.38 8.67", "H 8.44 3.67 8.66", "H 3.92 5.26 8.66", "H 4.83 0.60 8.64", "H 0.36 2.17 8.63", "O 6.77 7.76 8.63", "H -0.55 6.81 8.63", "O -1.31 6.21 8.62", "O 3.18 4.64 8.62", "O -2.94 8.21 8.62", "O -2.21 10.87 8.61", "O 7.67 3.07 8.61", "O 6.05 5.09 8.61", "O -0.39 1.55 8.60", "O 2.46 2.00 8.60", "O 9.64 1.16 8.59", "O 10.51 3.55 8.58", "O 1.53 6.64 8.57", "O 5.14 9.81 8.57", "O 8.71 5.76 8.56", "O 7.00 0.37 8.56", "O 0.63 4.19 8.56", "O 5.13 2.63 8.56", "O -4.75 10.43 8.56", "O 4.26 7.27 8.55", "O -0.26 8.90 8.50", "Al 2.70 7.75 7.75", "Al -0.92 4.67 7.74", "Al 8.11 1.55 7.74", "Al 7.17 6.24 7.73", "Al -1.85 9.34 7.72", "Al 3.59 3.13 7.72", "Al 0.01 0.03 7.71", "Al 5.41 8.30 7.41", "Al 10.79 2.07 7.41", "Al 1.80 5.16 7.39", "Al -2.69 6.73 7.39", "Al 6.31 3.61 7.39", "Al 2.70 0.52 7.38", "Al 0.79 9.90 7.25", "O 3.78 8.76 6.53", "O 1.33 8.29 6.53", "O 0.22 5.63 6.47", "O 5.80 6.70 6.47", "O 4.72 4.07 6.46", "O 8.30 7.18 6.46", "O -2.28 5.14 6.46", "O -3.20 9.80 6.46", "O 2.97 6.34 6.46", "O 6.70 2.01 6.46", "O 6.56 9.45 6.46", "O 2.21 3.59 6.46", "O -1.52 7.90 6.46", "O -0.62 3.23 6.46", "O 7.47 4.78 6.46", "O 8.36 0.08 6.46", "O 11.20 0.48 6.46", "O 3.87 1.68 6.45", "O 9.20 2.50 6.45", "O 1.13 0.96 6.45", "O -0.74 10.32 6.42", "Al 0.00 7.25 5.62", "Al 4.50 5.70 5.62", "Al 3.60 10.37 5.62", "Al 8.99 4.14 5.61", "Al -4.50 8.81 5.61", "Al 0.90 2.59 5.61", "Al 5.38 1.07 5.59"]}, "beyond_DFT": {"method": "The RPA is exact exchange and the random-phase approximation's correlation on PBEsol's orbitals, in our DFT code, as single points without spin on the r²SCAN+rVV10 structures, and rSE adds renormalised single excitations. The slabs have one shifted k-point, or 2×2 where that needed a large correction, and 10 Å or more of vacuum, and the response a cutoff of 200 eV, with our DFT code's own corrections for the mesh and that cutoff. A 2×2 mesh moved three such energies by at most 2%, and six with large corrections by 1 to 22% (about 0.02 eV at most). 400 eV moved three on Si(100) by about 1%. These values haven't been checked against measurements.", "k_mesh": "1×1", "reaction": "OH(surface) + HCl(g) → Cl(surface) + H₂O(g)", "mean_from_the_starting_surface_eV": {"RPA": 0.4, "RPA+rSE": 0.42}}, "run_times": ["r²SCAN+rVV10 relaxation of the starting surface in our DFT code, with other functionals' single points (154 atoms): 401 s on 16 vCPUs (AMD EPYC).", "r²SCAN+rVV10 relaxations of a gas in our DFT code, with other functionals' single points, 5 runs (2 to 3 atoms): 29 to 800 s each on 8 vCPUs (AMD EPYC).", "relaxations with the treatment undone, on the learned potential PET-MAD-S (1.6): 220 s on 16 vCPUs (AMD EPYC).", "HSE06 single points in our DFT code, from r²SCAN+rVV10's states (154 atoms): 37 s on one H100.", "basin hopping on the learned potentials PET-MAD-XS and PET-MAD-S (1.6), 2 runs (153 atoms): 1,671 to 1,730 s each on 16 vCPUs (AMD EPYC).", "r²SCAN+rVV10 relaxations of a coverage's candidates in our DFT code, with other functionals' single points (153 atoms): 1,552 s on 16 vCPUs (AMD EPYC).", "relaxations with a learned potential, and not DFT (153 atoms): 2 s on one shared H100.", "a look for atoms to remove, on the learned potential PET-MAD-S (1.6): 1 s on 16 vCPUs (AMD EPYC).", "HSE06 single points in our DFT code, from r²SCAN+rVV10's states (153 atoms): 32 s on one H200.", "the RPA on PBEsol's orbitals, in our DFT code, 2 runs (153 to 154 atoms): 40 to 43 s each on one H200.", "the RPA on PBEsol's orbitals, in our DFT code, 2 runs (2 to 3 atoms): 12 to 14 s each on one H100."]}